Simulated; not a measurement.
{"formula": "NiPd7Pt4", "space_group": "P-3m1", "property": "magnetic ground state among collinear orders", "method": {"name": "r²SCAN", "program": "dft", "known_error": "On metals of V to Ni other than oxides and halides in our tests, it told rightly whether a magnet has a net moment or is an antiferromagnet in 82 of 96, made strong magnets' net moments 14% too large on average, and gave moments to 13 of 22 that have no magnetic order. Its competing phases and elements may have used any of our builds. Put on one zero, their energies agreed within 0.13 meV per atom in nine of ten, but about one magnetic run in fifty ended in another state."}, "notes": ["The moments are spins alone, and a site's is that within a sphere whose radius is about 0.4 of its atom's shortest bond.", "A label such as Pd1 counts that element's sites, in the structure's order.", "The values with spin–orbit coupling rest on a further run, with no atom moved and the spins started along c. All the others leave it out.", "Moments that are too large can reverse the polarisation's sign, as they do in iron.", "In our tests r²SCAN made most magnetic metals' net moments too large, a few by over half. A weak moment can be several times too large, and even a large one may not be real."], "caution": "Some of these results are doubtful; see the notes after them.", "values": {"magnetic_order": "ferrimagnetic", "kind_of_order_is_decided_in_this_method": false, "net_moment_μB_per_formula_unit": 0.95, "magnetisation_T": 0.062, "site_moments_μB": {"Ni": -1.13, "Pd1": 0.37, "Pd2": 0.35, "Pd3": -0.24, "Pd4": 0.37, "Pt1": 0.29, "Pt2": 0.1}, "spin_polarisation_at_fermi_level_percent": -29, "with_spin_orbit": {"sizes_of_spin_moments_μB": {"Ni": 1.13, "Pd": 0.26, "Pt": {"from": 0.06, "to": 0.2}}, "net_spin_moment_μB_per_formula_unit": 0.26}, "without_it_on_the_same_k_points": {"sizes_of_spin_moments_μB": {"Ni": 1.14, "Pd": {"from": 0.24, "to": 0.4}, "Pt": {"from": 0.11, "to": 0.33}}, "net_spin_moment_μB_per_formula_unit": 1.15}, "list_of_orders": [{"order": "parallel spins on Ni", "energy_meV_per_magnetic_atom": -5.5}, {"order": "parallel spins", "energy_meV_per_magnetic_atom": 0}, {"order": "spins opposed in none of the Ni–Ni pairs at 2.75 Å, half of the Pd1–Pd4 pairs at 4.86 Å and none of the Ni–Pd2 pairs at 6.69 Å", "energy_meV_per_magnetic_atom": 11.6}]}, "structure": {"cell": {"a": 2.75, "c": 27.067}, "sites": [["Ni", "1a", 0, 0, 0], ["Pd", "1b", 0, 0, 0.5], ["Pd", "2c", 0, 0, 0.2468], ["Pd", "2d", "1/3", "2/3", 0.0747], ["Pd", "2d", "1/3", "2/3", 0.3303], ["Pt", "2d", "1/3", "2/3", 0.5848], ["Pt", "2d", "1/3", "2/3", 0.8388]], "relaxed_in": "r²SCAN", "starting_structure": "a calculated one from the Alexandria database"}, "ground_state": {"method": "r²SCAN", "program": "dft", "energy_above_hull_meV_per_atom": 30}, "notes_on_the_results": {"notes": ["By their coarse meshes of k-points, the list's energies can be several meV off.", "The polarisation is averaged over about 0.1 eV, and is negative since it favours the minority spin.", "The magnetic order is undecided, since the lowest states are too close to rank with confidence. One of them has a net moment of 4.5 μB per formula unit, and the values are for another. The largest moments, on Ni, are outweighed by an opposed spin that is spread over the other atoms and between them.", "This is the lowest state found from eight collinear starts. The list's distances and energies, per Ni, are from rougher runs with fewer k-points, on the structure relaxed from parallel spins. With the full k-points, and relaxed only where that promised a gain, the best other state whose large spins aren't parallel lies 14.8 meV per Ni higher. The list leaves out further states, from +85 up."]}}